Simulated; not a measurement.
{"formula": "Ba2LaFe3O8", "space_group": "P4/mmm", "property": "altermagnetism and spin splitting", "method": {"name": "r²SCAN+U (U = 2.5 eV on Fe)", "program": "dft", "known_error": "Its classing of a given order agreed with a second analysis for all 137 antiferromagnets in our tests, so it is as sure as the calculated order and structure."}, "notes": ["The remaining notes are on the crystal's structure and ground state.", "In our tests on oxides, the gap in r²SCAN with a U missed measured ones by 0.5 eV on average, and was about as often too wide as too narrow.", "r²SCAN+U can choose the wrong magnetic order, or give one to a crystal that really has none."], "structure": {"cell": {"a": 3.978, "c": 11.975}, "sites": [["Ba", "2g", 0, 0, 0.3411], ["La", "1a", 0, 0, 0], ["Fe", "1d", 0.5, 0.5, 0.5], ["Fe", "2h", 0.5, 0.5, 0.1685], ["O", "2e", 0, 0.5, 0.5], ["O", "2h", 0.5, 0.5, 0.3213], ["O", "4i", 0, 0.5, 0.1279]], "relaxed_in": "r²SCAN+U (U = 2.5 eV on Fe)", "starting_structure": "a guess, made by putting other elements into another crystal's structure, and relaxing or resizing it with learned potentials"}, "values": {"is_altermagnet": false, "largest_spin_moment_within_a_sphere_μB": 3.88}, "ground_state": {"method": "r²SCAN+U", "program": "dft", "energy_above_hull_meV_per_atom": 3, "magnetic_order": "antiferromagnetic"}, "notes_on_the_results": {"notes": ["In the calculated order, spins are opposed in all of the Fe1–Fe2 pairs at 3.97 Å and in all of the Fe1–Fe1 pairs at 3.98 Å. An element's sites are numbered as they come in the structure. The real crystal's pattern can be another.", "It isn't an altermagnet, since a translation takes one spin's atoms to the other's, which makes the two spins' bands the same at every k-point. None of the orders that were searched is one."]}}